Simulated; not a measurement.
{"formula": "Pd4Cu3As2", "space_group": "P-3m1", "property": "orbital make-up of the electronic states", "method": {"name": "r²SCAN, with Löwdin's projections of the states", "program": "our DFT code", "known_error": "In our tests on 61 crystals, our DFT code and VASP agreed within 0.05 eV on a centre and 1 point on a share nine times in ten, but another choice of orbitals often changes a share by 10 to 60% of itself, and typically moves a centre by 0.1 eV, or by 0.3 for an early metal's d and 0.7 for a metal's p."}, "notes": ["Our DFT code projects the states on free atoms' orbitals, made orthogonal by Löwdin's method, and our own script averages over energy, so counts and shares are approximate.", "A shell's centre is the mean energy of the middle 80% of its filled states, over all its element's atoms, and its marks are the means around their 10% and 90% points. Its count includes its share of the bonds, so a formally empty shell has one too.", "Energies are from the Fermi level, and states are counted down to −12 eV, or −17 for As 4s and As 4p. A shell may have gaps between its marks, so its centre is a mean and needn't be a level. Weight in a distant band can pull a mark far out, and the centre too.", "Densities of states are of both spins, and are converged to about 5%, except beside narrow peaks and in dips. Those at the Fermi level are averaged over about 0.1 eV, so beside a steep edge they take in its tail.", "The rest of the states lies in shells that aren't named, such as most elements' outer s, or in no orbital, as between the atoms. Most metals' empty p shells aren't projected on, so their neighbours' counts and shares take in part of that weight."], "values": {"filled_shells": {"Pd 4d": {"electrons_per_atom": 9.3, "centre_eV": -3.25, "lower_mark_eV": -5.4, "upper_mark_eV": -1.3}, "Cu 3d": {"electrons_per_atom": 9.8, "centre_eV": -2.67, "lower_mark_eV": -4.1, "upper_mark_eV": -1.6}, "As 4s": {"electrons_per_atom": 1.7, "centre_eV": -11.68, "lower_mark_eV": -13.0, "upper_mark_eV": -2.3}, "As 4p": {"electrons_per_atom": 3.5, "centre_eV": -4.91, "lower_mark_eV": -7.0, "upper_mark_eV": -0.8}}, "states_at_the_fermi_level_per_eV_per_atom": 0.31, "mean_states_per_eV_per_atom_in_ranges_from_the_fermi_level": {"−1.5 to 0 eV": 0.72, "−0.3 to 0 eV": 0.37, "0 to 0.3 eV": 0.33, "0 to 1.5 eV": 0.31}, "shares_at_the_fermi_level_percent": {"Pd 4d": 36, "As 4p": 29, "Cu 3d": 12, "As 4s": 3, "the rest": 19}, "states_at_the_fermi_level_per_eV_per_atom_of_its_element": {"Pd 4d": 0.25, "Cu 3d": 0.11, "As 4s": 0.049, "As 4p": 0.41}}, "structure": {"cell": {"a": 4.234, "c": 8.172}, "sites": [["Pd", "2c", 0, 0, 0.3316], ["Pd", "2d", "1/3", "2/3", 0.128], ["Cu", "1a", 0, 0, 0], ["Cu", "2d", "1/3", "2/3", 0.4863], ["As", "2d", "1/3", "2/3", 0.7916]], "relaxed_in": "r²SCAN", "starting_structure": "a calculated one from the Alexandria database"}, "ground_state": {"method": "r²SCAN", "program": "our DFT code", "energy_above_hull_meV_per_atom": 76, "magnetic_order": "none"}, "notes_on_the_results": {"notes": ["Within 1.5 eV of the Fermi level the density of states, per eV and atom and averaged over about 0.1 eV, is highest (1.95) at the lower end of that range. Within 1.5 eV of the Fermi level it is lowest (0.25) at +1.35 eV.", "The remaining notes are on the crystal's structure and ground state.", "The crystal's relaxation began in space group C2/m with 9 atoms in the primitive cell, and ended within 0.03 Å of the higher symmetry of space group P-3m1."]}, "run_times": {"this_property": ["Our DFT code, r²SCAN single point with density of states (9 atoms, 500 k-points, 2,592-point k-mesh for the density of states): 40 s on 16 vCPUs (AMD EPYC)."]}}